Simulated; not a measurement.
{"formula": "Ca3Ag4In7", "space_group": "C2/m", "property": "plasma frequency and Fermi velocity", "method": {"name": "r²SCAN", "program": "The DFT code and BoltzTraP2 26.3.1", "known_error": "In our tests on 28 metals, its plasma frequencies missed the measured ones by 13% in the median and were mostly too high, most of all in the magnets Fe and FeSn, at 1.7 and 2.6 times the measured."}, "notes": ["BoltzTraP2 interpolated the bands from 3989 irreducible k-points. The sums over the Fermi surface are at 300 K, without spin–orbit coupling. The plasma frequency is Drude's, unscreened. All electrons are taken to have one mean free path λ, which isn't calculated. Correlations that make electrons heavier are left out."], "structure": {"cell": {"a": 17.076, "b": 4.588, "c": 10.551, "beta": 125.52}, "sites": [["Ca", "2a", 0, 0, 0], ["Ca", "4i", 0.3068, 0, 0.3027], ["Ag", "4i", 0.1225, 0, 0.837], ["Ag", "4i", 0.3396, 0, 0.7298], ["In", "2c", 0, 0, 0.5], ["In", "4i", 0.1571, 0, 0.4251], ["In", "4i", 0.323, 0, 0.9741], ["In", "4i", 0.4953, 0, 0.7053]], "relaxed_in": "r²SCAN", "starting_structure": "a calculated one from the Alexandria database"}, "values": {"plasma_frequency_eV": 4.19, "rms_fermi_velocity_1e5_m_per_s": 6.5, "resistivity_times_mean_free_path_1e-16_ohm_m2": 19.7, "lowest_plasma_frequency_eV": 3.62, "highest_plasma_frequency_eV": 4.99, "resistivity_times_mean_free_path_along_best_axis_1e-16_ohm_m2": 14.4, "resistivity_times_mean_free_path_along_worst_axis_1e-16_ohm_m2": 25.4}, "ground_state": {"method": "r²SCAN", "program": "dft", "energy_above_hull_meV_per_atom": 36, "magnetic_order": "none"}, "notes_on_the_results": {"notes": ["The plasma frequency is 4.99 eV along b, 3.83 at 3° from the normal to the bc plane and 3.62 at 3° from c, with a root mean square of 4.19. On their own k-mesh, these sums have 0.38 states per eV and atom at the Fermi level.", "The resistivity times λ is 14.4 × 10⁻¹⁶ Ω m² along b, 22.7 at 12° from the normal to the bc plane and 25.4 at 12° from c, with a harmonic mean of 19.7."]}, "run_times": {"this_property": ["r²SCAN single point with band energies, 13 runs (14 atoms, 135 k-points): from 16 s (bands at 69 k-points) to 66 s (bands at 997 k-points) on 16 vCPUs, summing to 11 min.", "BoltzTraP2, band interpolation and Boltzmann transport, 4 runs (14 atoms, 8 bands): from 4 s (69 irreducible k-points) to 12 s (1,256 irreducible k-points) on 4 vCPUs (Intel Xeon), summing to 27 s.", "BoltzTraP2, band interpolation and Boltzmann transport (14 atoms, 8 bands, 3,989 irreducible k-points): 37 s on 32 vCPUs (AMD EPYC).", "Together these used 3.2 vCPU-hours."]}}